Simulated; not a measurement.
{"formula": "SrIrF6·2H2O", "space_group": "P2_1/c", "property": "magnetic ground state among collinear orders", "method": {"name": "r²SCAN", "program": "The DFT code, and the DFT code for spin–orbit coupling, in r²SCAN's locally collinear form", "known_error": "On insulators without a U in our tests, it told rightly whether a magnet has a net moment or is an antiferromagnet in 124 of 135, missed measured ordered moments by 0.4 μB on average, and gave an order to 9 of 22 that really have none. Its competing phases and elements may have used any of our builds. Put on one zero, their energies agreed within 0.13 meV per atom in nine of ten, but about one magnetic run in fifty ended in another state."}, "notes": ["The moments are spins alone, and a site's is that within a sphere whose radius is about 0.4 of its atom's shortest bond. That holds only a third to three quarters of a 4d or 5d ion's spin.", "A label such as F1 counts that element's sites, in the structure's order.", "The values with spin–orbit coupling rest on a further run, with no atom moved and the spins started along c. All the others leave it out.", "This is the lowest state found from 14 collinear starts.", "The magnetic orders were compared without spin–orbit coupling, which is strong on Ir, and can change which is lowest."], "caution": "Some of these results are doubtful; see the notes after them.", "values": {"magnetic_order": "ferromagnetic", "kind_of_order_is_decided_in_this_method": false, "net_moment_μB_per_formula_unit": 1.0, "magnetisation_T": 0.072, "site_moments_μB": {"Ir": 0.51, "F1": 0.06, "F2": 0.06, "F4": 0.05, "F5": 0.07}, "with_spin_orbit": {"sizes_of_spin_moments_μB": {"Ir": 0.09}, "net_spin_moment_μB_per_formula_unit": 0.15}, "without_it_on_the_same_k_points": {"sizes_of_spin_moments_μB": {"Ir": 0.51}, "net_spin_moment_μB_per_formula_unit": 1.0}}, "structure": {"cell": {"a": 6.024, "b": 9.692, "c": 11.803, "beta": 110.34}, "sites": [["Sr", "4e", 0.2362, 0.178, 0.0521], ["Ir", "4e", 0.1349, 0.5387, 0.2286], ["O", "4e", 0.192, 0.5878, 0.5888], ["O", "4e", 0.4336, 0.7023, 0.0109], ["H", "4e", 0.2128, 0.601, 0.6741], ["H", "4e", 0.2974, 0.6538, 0.5704], ["H", "4e", 0.3227, 0.6502, 0.9438], ["H", "4e", 0.5311, 0.1444, 0.4183], ["F", "4e", 0.0111, 0.1637, 0.1912], ["F", "4e", -0.0145, 0.6318, 0.0785], ["F", "4e", 0.1591, 0.5716, 0.8089], ["F", "4e", 0.2897, 0.0504, 0.8825], ["F", "4e", 0.2876, 0.0889, 0.6553], ["F", "4e", 0.4232, 0.6544, 0.2613]], "relaxed_in": "r²SCAN", "starting_structure": "a measured one from the Crystallography Open Database"}, "ground_state": {"method": "r²SCAN", "program": "The DFT code, and the DFT code for spin–orbit coupling, in r²SCAN's locally collinear form", "energy_above_hull_meV_per_atom": 96}, "notes_on_the_results": {"notes": ["The lowest orders that were compared lie within 1 meV per magnetic atom of each other, so in this method the crystal would order only below about 10 K, if at all, unless other pairs of spins couple more strongly.", "Learned potentials relaxed some other structures of this formula and put them higher, and DFT didn't calculate them, so one may still be lower.", "The magnetic order is undecided, since the lowest states are too close to rank with confidence. One of them has opposed spins and no net moment, and the values are for another.", "Without a U, the gap in r²SCAN of a compound with moments on an open d shell can be several times too narrow.", "The two runs' gaps are 0.81 eV with the coupling and 0.61 eV without it, and the gap that is given adds that change to the ground state's own. With the coupling, single spins ended up to 86° from their starting order and axis, so its changes include that.", "With spin–orbit coupling, Ir's spin density can point many ways within each atom, and r²SCAN has no unique form for that. The run with it takes the locally collinear form, which follows the spin's direction at each point. The gap and Ir's spin can depend strongly on that choice, and on the code. The projected form, which is the DFT code's default and takes only the spin along one axis, tends to give narrower gaps, and the multicollinear form wider ones. None is known to be the most accurate.", "The integral of the spin density's size, whatever its direction, is 1.08 μB per formula unit with the coupling and 1.08 without it."]}}